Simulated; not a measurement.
{"formula": "U2Ni2In", "space_group": "P4/mbm", "property": "orbital make-up of the electronic states", "method": {"name": "r²SCAN, with Löwdin's projections of the states", "program": "our DFT code", "known_error": "In our tests on 61 crystals, our DFT code and VASP agreed within 0.05 eV on a centre and 1 point on a share nine times in ten, but another choice of orbitals often changes a share by 10 to 60% of itself, and typically moves a centre by 0.1 eV, or by 0.3 for an early metal's d and 0.7 for a metal's p."}, "notes": ["Our DFT code projects the states on free atoms' orbitals, made orthogonal by Löwdin's method, and our own script averages over energy, so counts and shares are approximate.", "A shell's centre is the mean energy of the middle 80% of its filled states, over all its element's atoms, and its marks are the means around their 10% and 90% points. Its count includes its share of the bonds, so a formally empty shell has one too.", "Energies are from the Fermi level, and states are counted down to −12 eV, or −17 for U 6d, In 5s and In 5p. A shell may have gaps between its marks, so its centre is a mean and needn't be a level. Weight in a distant band can pull a mark far out, and the centre too.", "In reality the 5f states of U are much changed by spin–orbit coupling and by correlation, which are left out, so their figures are only a rough guide.", "Densities of states are of both spins, and are converged to about 5%, except beside narrow peaks and in dips. Those at the Fermi level are averaged over about 0.1 eV, so beside a steep edge they take in its tail.", "The rest of the states lies in shells that aren't named, such as most elements' outer s, or in no orbital, as between the atoms. Most metals' empty p shells aren't projected on, so their neighbours' counts and shares take in part of that weight.", "The d shell of U is wide enough to take in part of the neighbours' states, so its weight in the filled states and at the Fermi level can be too high.", "These states are calculated without spin–orbit coupling, which would split In 5p.", "The remaining notes are on the crystal's structure and ground state.", "A partly filled 5f shell has several states in r²SCAN, and a calculation can end in one that is up to 0.1 eV per atom above the lowest, with another gap and another ranking of the magnetic orders. In our tests, r²SCAN's volumes for metals with moments on uranium ran from 4% too small to 7% too large.", "DFT can miss strong correlation in the 5f bands of uranium, so the real states at the Fermi level may be quite different.", "r²SCAN can give a metal moments that are too large, or that the real one lacks, and can choose the wrong order."], "caution": "The crystal's structure or ground state is in some doubt; see the notes after the results.", "structure": {"cell": {"a": 7.479, "c": 3.522}, "sites": [["U", "4g", 0.1722, 0.6722, 0], ["Ni", "4h", 0.3749, 0.8749, 0.5], ["In", "2b", 0, 0, 0.5]], "relaxed_in": "r²SCAN", "starting_structure": "a calculated one from the Materials Project"}, "values": {"filled_shells": {"U 6d": {"electrons_per_atom": 2.9, "centre_eV": -2.56, "lower_mark_eV": -5.1, "upper_mark_eV": -0.5}, "U 5f": {"electrons_per_atom": 2.9, "centre_eV": -0.7, "lower_mark_eV": -2.4, "upper_mark_eV": -0.1}, "Ni 3d": {"electrons_per_atom": 8.7, "centre_eV": -2.33, "lower_mark_eV": -3.2, "upper_mark_eV": -1.4}, "In 5s": {"electrons_per_atom": 1.0, "centre_eV": -5.77, "lower_mark_eV": -7.1, "upper_mark_eV": -2.2}, "In 5p": {"electrons_per_atom": 1.9, "centre_eV": -2.29, "lower_mark_eV": -4.7, "upper_mark_eV": -0.4}}, "states_at_the_fermi_level_per_eV_per_atom": 0.89, "mean_states_per_eV_per_atom_in_ranges_from_the_fermi_level": {"−1.5 to 0 eV": 1.25, "−0.3 to 0 eV": 1.62, "0 to 0.3 eV": 0.85, "0 to 1.5 eV": 1.66}, "shares_at_the_fermi_level_percent": {"U 5f": 57, "U 6d": 20, "Ni 3d": 10, "In 5p": 6, "In 5s": 1, "the rest": 6}, "states_at_the_fermi_level_per_eV_per_atom_of_its_element": {"U 6d": 0.45, "U 5f": 1.28, "Ni 3d": 0.22, "In 5s": 0.024, "In 5p": 0.25}}, "ground_state": {"method": "r²SCAN", "program": "our DFT code", "energy_above_hull_meV_per_atom": 98, "magnetic_order": "antiferromagnetic"}, "notes_on_the_results": {"notes": ["Within 1.5 eV of the Fermi level the density of states, per eV and atom and averaged over about 0.1 eV, is highest (3.33) at +1.35 eV. Within 1.5 eV of the Fermi level it is lowest (0.74) at −1.10 eV.", "The remaining notes are on the crystal's structure and ground state.", "The ground state's moments on uranium are the spins alone, without the orbital moments that spin–orbit coupling brings. The real moments on uranium, and their order, may be quite different, and in many such metals they vanish."]}, "run_times": {"this_property": ["Our DFT code, r²SCAN single point with density of states (20 atoms, 6×6×6 k-mesh, 11×11×11 k-mesh for the density of states, spin-polarised): 8.8 min on 16 vCPUs (AMD EPYC)."]}}